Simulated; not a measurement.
{"formula": "ZrF4", "space_group": "C2/c", "property": "electronic permittivity and Born charges", "method": {"name": "HSE06 perturbation theory, with the ions held, on the structure from r²SCAN", "program": "dft", "known_error": "In our tests of HSE06 on 19 crystals without moments, the electronic permittivity was typically 2% from the measured one, and at worst 35% too low."}, "notes": ["The indices and the reflectance, at normal incidence, hold well below the gap and above the vibrations, and the polarisability is by Clausius and Mossotti's relation. A single permittivity is a mean over directions, and the single index and the reflectance follow from the mean electronic permittivity. The principal indices are listed lowest first, and the birefringence is their spread.", "Tensors have x along a and y in the plane of a and b, and a Born tensor is that of the atom at its site's listed position, with a row for each direction of the field. An element's sites are numbered in the structure's order.", "The structure's stability wasn't tested in HSE06.", "The remaining notes are on the crystal's structure and ground state.", "A real form can lie above another if it is made at high pressure or temperature. DFT can also misrank two forms, as r²SCAN puts rutile above anatase, and hcp Co above bcc.", "The gap of a halide in r²SCAN is typically 25 to 35% too narrow, by our tests."], "values": {"electronic_permittivity": 2.57, "refractive_index": 1.6, "principal_refractive_indices": [1.573, 1.613, 1.623], "birefringence": 0.05, "reflectance_below_the_gap": 0.054, "electronic_polarisability_Å3_per_formula_unit": 5.03, "electronic_permittivity_tensor": [[2.58, 0, -0.07], [0, 2.6, 0], [-0.07, 0, 2.52]], "born_charges_e": [{"site": "Zr1", "mean": 5.34, "tensor": [[5.28, 0, -0.08], [0, 5.66, 0], [0.05, 0, 5.08]]}, {"site": "Zr2", "mean": 5.37, "tensor": [[5.46, -0.22, -0.4], [-0.23, 5.41, 0.19], [-0.46, 0.15, 5.23]]}, {"site": "F1", "mean": -1.41, "tensor": [[-0.67, -0.15, 0.13], [-0.2, -2.34, 0.99], [0.18, 1.02, -1.24]]}, {"site": "F2", "mean": -1.3, "tensor": [[-2.45, 0, -0.39], [0, -0.67, 0], [-0.42, 0, -0.79]]}, {"site": "F3", "mean": -1.32, "tensor": [[-0.69, 0.07, 0.07], [0.08, -1.2, -0.81], [0.11, -0.85, -2.06]]}, {"site": "F4", "mean": -1.36, "tensor": [[-0.98, 0.52, -0.49], [0.48, -1.64, 0.88], [-0.48, 0.92, -1.46]]}, {"site": "F5", "mean": -1.31, "tensor": [[-1.16, -0.86, -0.11], [-0.77, -2.07, -0.16], [-0.13, -0.21, -0.71]]}, {"site": "F6", "mean": -1.36, "tensor": [[-2.43, 0.66, 0.27], [0.75, -0.93, -0.1], [0.18, -0.06, -0.72]]}, {"site": "F7", "mean": -1.33, "tensor": [[-1.28, 0.37, 0.82], [0.33, -0.9, -0.45], [0.88, -0.54, -1.81]]}]}, "measured": ["Measured: refractive index 1.59 (monoclinic, at 589 nm, single value).", "Measured: refractive index 1.59 (monoclinic, at 589 nm)."], "structure": {"cell": {"a": 11.826, "b": 9.976, "c": 7.729, "beta": 126.15}, "sites": [["Zr", "4e", 0, 0.214, 0.25], ["Zr", "8f", 0.2053, 0.4287, 0.8328], ["F", "4c", 0.25, 0.25, 0], ["F", "4e", 0, 0.6068, 0.25], ["F", "8f", 0.1095, 0.2925, 0.5754], ["F", "8f", 0.1172, 0.0541, 0.4556], ["F", "8f", 0.1183, 0.3794, 0.2827], ["F", "8f", 0.1232, 0.1534, 0.1502], ["F", "8f", 0.2121, 0.4707, 0.1063]], "relaxed_in": "r²SCAN", "starting_structure": "a calculated one from the Materials Project"}, "ground_state": {"method": "r²SCAN", "program": "dft", "energy_above_hull_meV_per_atom": 6, "magnetic_order": "none"}, "notes_on_the_results": {"notes": ["The remaining notes are on the crystal's structure and ground state.", "The crystal lies 6 meV per atom above another structure of this formula, a measured one (COD 2019609) in space group P2_1/c."]}, "run_times": {"this_property": ["HSE06 single point (30 atoms, 2×2×2 k-mesh): 15 s on 16 vCPUs (AMD EPYC).", "HSE06 DFPT permittivity and Born charges with their ground state (30 atoms, 2×2×2 k-mesh, further k-points of its own for the field's response): 70 s on 16 vCPUs (AMD EPYC).", "Together these used 23 vCPU-minutes."]}}